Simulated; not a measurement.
{"formula": "C22H24O4S2", "space_group": "P-1", "property": "effective masses", "method": {"name": "r²SCAN+rVV10 without spin–orbit coupling or phonons, as the bare bands' conductivity masses, averaged over each edge's carriers at 300 K", "program": "The DFT code and BoltzTraP2 26.3.1"}, "notes": ["A carrier's mass is the harmonic mean over directions.", "The distance to the next band is the least at one k-point, among the states within 0.1 eV of the edge.", "Values are capped at 50 mₑ. A heavier mass is only rough, and the interpolation's noise can make it far too light.", "Coordinates of k are in the reciprocal axes of the conventional cell.", "The remaining notes are on the crystal's structure and ground state.", "In a crystal of molecules, the gap in r²SCAN+rVV10 was typically 35 to 45% narrower than by G₀W₀ in our tests."], "caution": "Some of these results are doubtful; see the notes after them.", "values": {"electron_mass_mₑ": 2.1, "electron_masses_by_direction_mₑ": {"at 18° from [101]": 1.1, "at 28° from the normal to the ac plane": 2.1, "at 3° from [11−1]": 24}, "electron_density_of_states_mass_mₑ": 4.7, "effective_density_of_conduction_states_at_300_K_per_cm3": 2.6e+20, "conduction_bottom_at": "zone-boundary point k = (0.5, 0, −0.5)", "distance_to_the_next_conduction_band_eV": 0.24, "hole_mass_mₑ": 4.4, "hole_masses_by_direction_mₑ": {"at 16° from a": 2.7, "at 16° from the normal to the ac plane": 3.3, "normal to the ab plane": "over 50"}, "hole_density_of_states_mass_mₑ": 4.9, "effective_density_of_valence_states_at_300_K_per_cm3": 2.7e+20, "valence_top_at": "zone-boundary point k = (0, 0, 0.5)", "distance_to_the_next_valence_band_eV": 0.33}, "structure": {"cell": {"a": 7.557, "b": 7.944, "c": 9.429, "alpha": 87.23, "beta": 89.52, "gamma": 61.81}, "sites": [["C", "2i", 0.005, 0.1878, 0.1424], ["C", "2i", 0.0237, 0.8528, 0.7164], ["C", "2i", 0.122, 0.1115, 0.3856], ["C", "2i", 0.1618, 0.7628, 0.9598], ["C", "2i", 0.1835, 0.1887, 0.1042], ["C", "2i", 0.2159, 0.3529, 0.703], ["C", "2i", 0.2802, 0.6688, 0.194], ["C", "2i", 0.3009, 0.113, 0.3488], ["C", "2i", 0.3297, 0.1523, 0.2066], ["C", "2i", 0.4547, 0.0813, 0.4584], ["C", "2i", 0.4896, 0.2493, 0.4772], ["H", "2i", 0.0958, 0.0867, 0.4961], ["H", "2i", 0.0685, 0.4589, 0.737], ["H", "2i", 0.1636, 0.8512, 0.6881], ["H", "2i", 0.2099, 0.2214, 0.6833], ["H", "2i", 0.2072, 0.2187, -0.0055], ["H", "2i", 0.2202, 0.6464, 0.2942], ["H", "2i", 0.32, 0.7835, 0.2], ["H", "2i", 0.3274, 0.325, 0.7862], ["H", "2i", 0.4109, 0.538, 0.1639], ["H", "2i", 0.3828, 0.7846, 0.4532], ["H", "2i", 0.4671, 0.1546, 0.1757], ["H", "2i", 0.4846, 0.6945, 0.6245], ["O", "2i", 0.1201, 0.7231, 0.0915], ["O", "2i", 0.3216, 0.7557, 0.9283], ["S", "2i", 0.267, 0.4533, 0.5423]], "relaxed_in": "r²SCAN+rVV10", "starting_structure": "a measured one from the Crystallography Open Database"}, "ground_state": {"method": "r²SCAN+rVV10", "program": "dft", "energy_above_hull_meV_per_atom": 168, "magnetic_order": "none"}, "notes_on_the_results": {"notes": ["Holes, whose edge lies at the zone-boundary point k = (0, 0, 0.5): 2.66 mₑ at 16° from a, 3.34 at 16° from the normal to the ac plane and 590 normal to the ab plane, with a harmonic mean of 4.44. Their density-of-states mass, with all bands and valleys, is 4.89 mₑ. At the edge's own wavevector, the next band lies 0.49 eV lower. Among the states within 0.1 eV of the edge, that vertical distance falls to about 0.33 eV.", "The remaining notes are on the crystal's structure and ground state.", "Its volume ends 5% smaller than in the measured structure from which it began. The calculation leaves out thermal and zero-point expansion."], "on_the_method": {"known_error": "We have no test on crystals of molecules or on bands as narrow as its holes', whose masses depend strongly on the functional, and whose real carriers often hop as small polarons."}}, "run_times": {"this_property": ["r²SCAN+rVV10 single point with band energies, 5 runs (52 atoms, 3×3×3 k-mesh): from 19 s (bands at 62 k-points) to 29 s (bands at 320 k-points) on 16 vCPUs, summing to 2.0 min.", "BoltzTraP2, band interpolation and Boltzmann transport (52 atoms, 4 bands, 588 irreducible k-points): 6 s on 4 vCPUs (AMD EPYC).", "Together these used 32 vCPU-minutes."]}}